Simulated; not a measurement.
{"formula": "MnSnO3", "space_group": "Pnma", "property": "magnetic ordering temperature, exchange couplings and magnons", "method": {"name": "r²SCAN+U (U = 1.7 eV on Mn) fit to collinear orders' energies, with a classical Monte Carlo", "program": "The DFT code and UppASD 6.0.2", "known_error": "On oxides and fluorides with a U it was mostly too low, and came within a quarter of the measured ordering temperature for 7 of 9 in our first test but only 1 of 11 in a second, where it gave 0.1 to 2 times the measured one, and it was far too high for a ferromagnetic iodide."}, "notes": ["The couplings are from the energies of collinear orders, with the relaxed crystal held. 20 runs were made, in cells of up to 40 atoms. The k-meshes have 18 to 36 points.", "The Curie–Weiss temperature is much rougher than an ordering temperature, and can have the wrong sign where couplings compete.", "A coupling's neighbours are the number of such pairs that an atom of its first site has, on average.", "With the same couplings, quantum spins S would have mean-field and Curie–Weiss temperatures (S + 1)/S times as large as these classical ones.", "With a U the couplings and magnons may still be too strong. Classical spins order too low, which can hide that in the temperature.", "The values leave out spin–orbit coupling.", "The remaining notes are on the crystal's structure and ground state.", "In our tests on oxides of divalent Mn or Ni, the gap in r²SCAN with a U was mostly too narrow, by up to 1.8 eV.", "r²SCAN+U can choose the wrong magnetic order, or give one to a crystal that really has none."], "caution": "Some of these results are doubtful; see the notes after them.", "structure": {"cell": {"a": 5.494, "b": 7.813, "c": 5.354}, "sites": [["Mn", "4c", 0.0452, 0.25, 0.4924], ["Sn", "4a", 0, 0, 0], ["O", "4c", 0.4326, 0.25, 0.6255], ["O", "8d", 0.1858, 0.5669, 0.6811]], "relaxed_in": "r²SCAN+U (U = 1.7 eV on Mn)", "starting_structure": "a calculated one from the Open Quantum Materials Database"}, "values": {"neel_temperature_K": null, "mean_field_temperature_K": 38, "curie_weiss_temperature_K": -61, "model_keeps_the_order": true, "magnon_bandwidth_meV": 4.4, "fastest_magnon_speed_km_per_s": 1.6, "mean_spins_with_what_they_induce_μB": {"Mn": 5.0}, "chief_couplings": [{"pair": "Mn–Mn", "distance_Å": 3.78, "neighbours": 2, "spins": "opposed", "J_meV": -0.37}, {"pair": "Mn–Mn", "distance_Å": 3.89, "neighbours": 2, "spins": "opposed", "J_meV": -3.0}, {"pair": "Mn–Mn", "distance_Å": 3.94, "neighbours": 2, "spins": "parallel", "J_meV": -0.89}, {"pair": "Mn–Mn", "distance_Å": 5.24, "neighbours": 4, "spins": "opposed", "J_meV": -1.6}, {"pair": "Mn–Mn", "distance_Å": 5.35, "neighbours": 2, "spins": "parallel", "J_meV": -0.25}, {"pair": "Mn–Mn", "distance_Å": 5.49, "neighbours": 2, "spins": "parallel", "J_meV": -0.1}, {"pair": "Mn–Mn", "distance_Å": 5.74, "neighbours": 4, "spins": "opposed", "J_meV": 0.09}, {"pair": "Mn–Mn", "distance_Å": 6.58, "neighbours": 2, "spins": "parallel", "J_meV": -0.27}]}, "measured": ["Measured on MnSnO3 (corundum, R-3c): Curie-Weiss temperature -190 K (powder, high-pressure phase, fit above 50 K)."], "ground_state": {"method": "r²SCAN+U", "program": "dft", "energy_above_hull_meV_per_atom": 28, "magnetic_order": "antiferromagnetic"}, "notes_on_the_results": {"notes": ["They are fitted to E = −Σ J e·e over pairs of unit vectors, so a positive J favours parallel spins. There are 10 couplings, out to 7.7 Å, which take in those of longer bonds. Of the couplings, 2 are too small to tell from none, and taken as none. The fit has no separate term for 2 bonds within that reach. The fit misses the energies by 0.10 meV per spin, where those energies span 13 meV per spin.", "All of one atom's couplings add up to: Mn +9.74 meV. In such a sum each counts as positive where it favours this order. In the model, parallel spins lie 13 meV per spin above this order, with the structure held.", "This order isn't quite stable in the model, but cooling it in UppASD finds nothing that is lower by a thousandth of its energy.", "In a classical Monte Carlo (UppASD) it orders at 19 K, against 38 K in mean field. In two directions or three the order has next to no stiffness against a slow twist, since its couplings are weak there, or cancel. The Monte Carlo's figure then rests on what little holds the order together, and on the shape of the sample that was simulated, so it isn't given as a value. Whether and where the real crystal orders would also depend on quantum fluctuations and on the anisotropy, which is left out.", "The magnons are from linear spin-wave theory without anisotropy. The long waves' speed in the slowest direction couldn't be settled.", "The remaining notes are on the crystal's structure and ground state.", "Another structure of this formula, a measured one (COD 1004021) in space group R-3, lies 26 meV per atom below the crystal."]}, "run_times": {"this_property": ["r²SCAN+U single point, 5 runs (spin-polarised): from 16 s (20 atoms, 36 k-points) to 48 s (40 atoms, 18 k-points) on 4 vCPUs (AMD EPYC), summing to 2.2 min.", "r²SCAN+U single point, 15 runs (40 atoms, spin-polarised): from 15 s (3×3×3 k-mesh) to 81 s (24 k-points) on 16 vCPUs, summing to 7.7 min.", "UppASD, classical Heisenberg Monte Carlo temperature scan with the model's ground state and spin waves (4 spins and 40 couplings per cell, supercells of some thousands of spins): 20 s on 16 vCPUs (Intel Xeon).", "Together these used 2.3 vCPU-hours."]}}